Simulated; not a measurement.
{"film": "amorphous In–Ga oxide (In:Ga = 3:1)", "defect": "a proton", "series": "Protons in whole cells of amorphous In–Ga–Zn oxides, from film to film", "method": "Plane-wave PAW DFT in our DFT code, at the one k-point (¼, ¼, ¼) and at the film's own fixed lattice. r²SCAN found the structures, with the middle of a smooth cutoff at 330 eV in the searches and then at 540 eV. HSE06, DD-PBE0 and HISS are single points at those structures, at 510 eV. DD-PBE0 has 1/ε∞ = 0.255 of exact exchange, by the film's calculated ε∞, and HISS is a double range-separated hybrid. An even number of electrons was relaxed without spin, and then tested for a lower magnetic state in r²SCAN, but not in the hybrids. \"HSE06, relaxed\" has each structure converged again in HSE06. The search alone was at the k-point (½, ½, ½). A site is named by the metals about its O in the perfect film. The proton was relaxed from three starts on every O, and from more on the lower ones, with no anneal of the film. The hydride was relaxed in holes throughout the cell, and again about the lowest. A minimum or a hop wasn't kept if its atoms that move over 0.5 Å are 20 or more, and form a chain across the cell, and so join their own images. A glass can relax for good when it's disturbed. So at low or limiting minima the defect was undone and the film relaxed, and any gain of over 0.05 eV was added back there, and at each minimum that is nearer to that film than to the first. That test can miss a gain, so a low site may still owe some of its depth to one. It can also find a gain that a form hadn't taken, which puts that form too high. At −1, H was also searched throughout the cell as a hydroxyl beside two electrons that metals trap, mostly by drawing two metals together as the O between them made way. That search was at (¼, ¼, ¼), and passed over any form whose undoing left the glass itself lower. Each such form has its own correction for images. It had no hops, so how fast it arises is unknown. Hops between those minima were then tried in rounds, the likeliest to carry the flow first, by nudged elastic bands or from guessed saddles, and each saddle was converged and relaxed down both sides. It gets the lesser of their gains, and lies no lower than either. A converged elastic band also joins its own ends, at its top, and a low one that failed to was run longer, with twice the images. A band can step over a narrow saddle or a gain, or pass through a minimum or a hop that spans the cell, and so may join its ends too low. The search paired only minima whose O lie within 3.5 Å in the perfect film, and tried at most two hops between two O. But the film can shift two O together, so a last stage also allowed pairs whose O lie further apart, and any hop that was guessed to be low. It tried those that were likely to lower the way across, in up to six rounds. The long-range barrier is the top of the lowest way that was found from a site to its own periodic image, over the cell's lowest site, without the zero-point energy. The diffusivity D is that of one defect in equilibrium on the whole periodic network, as the mean of three axes. The search aims at the lowest way in any direction, so D is often that of one channel, which repeats from cell to cell. Rates are from harmonic transition-state theory with quantum modes and no thermal expansion, times Skodje and Truhlar's tunnelling factor for a parabolic barrier. A prefactor is one saddle's rate divided by exp(−barrier/kT), so it includes the zero-point energy, which the barrier leaves out. Every method's rate has r²SCAN's prefactor, in which any other mode within 15 cm⁻¹ of zero counts as 15. The modes are the whole cell's, at the search's settings. A site's share of the time includes its vibrations' free energy, and a rate from the lowest site counts only for that site's share. Only the sites and saddles that matter most were converged at 540 eV, and have their own hybrids and modes. The rest keep the search's energies, moved as those moved on average, though a hybrid can reorder them by a few tenths of an eV. A linear fit of ours, of the hybrids' energies to interatomic distances, then picked any further minima of charge +1 that a hybrid might put under the lowest, and up to three of those were converged too. One was passed over if it lay in another relaxed film, or if its own or a neighbour's undoing showed a gain in r²SCAN, or by that fit one of over half its depth in a hybrid. No value is the fit's. It also picked saddles to converge, where their assumed heights made a hybrid's way across seem too low or too high. A step's free energy is never taken as lower than that of either end. Where unconverged minima more than halved D in that way, the weightiest were converged too. A missed hop would make D too low, and a missed deeper site too high. A real film also has rarer and deeper sites than one cell, and other defects that trap, so fewer defects should move more slowly there. A formation energy has the Fermi level at the same method's conduction edge, with the atoms at rest, counts O from ½O₂ and H from ½H₂, and has Kumagai and Oba's correction for a charge's images, as the mean over the cell's converged structures at that charge. The level is the Fermi level at which the lowest forms that were found at the two charges tie, wherever they lie in the cell. It's counted from that edge, so one in the gap is negative. D at the edge is for the Fermi level at the conduction edge, if the proton freely becomes the cell's lowest hydride or, where that was searched, its lowest hydroxyl beside two trapped electrons, which are assumed not to move. It counts H's own three modes in each. A hydride can in fact hop, which may raise it by several decades where the (+1/−1) level is in the gap, while a lower form at −1 would lower it. In, Ga and Zn count as bonded to O within 2.65, 2.35 and 2.5 Å, and to H within 2.45, 2.2 and 2.25. A bond to O is broken or made if it passes that by 0.15 Å on both sides. Each quantity is over those cells that have it. In 1 of the cells a low site came from another search, and is taken to be in equilibrium with the rest, though no hop joins it to the network.", "film's_making": "The film is modelled by 8 cubic, periodic and stoichiometric cells of 180 atoms, with no surface and no hydrogen of their own. A learned potential cooled each from a melt, at 10 K/ps from 1,900 to 700 K, at no pressure. r²SCAN relaxed the cells to zero pressure, though a cube keeps a shear stress of about 1 GPa, and aged them: it put a vacancy (neutral, and +2) or a proton at each O, or a hydride beside each metal atom, relaxed, undid that and relaxed again, and kept any form that was over 0.04 eV lower with no O–O or metal–metal bond. A wider search can still find lower ones. A sputtered or ALD film isn't made so, and its structure may differ.", "known_errors": {"sites": "In six cells of different compositions, r²SCAN's search for the proton went on with more starts at every O and about 70% more hops, which lowered the lowest site in one, by 0.06 eV. An anneal by a learned potential, of 32 ps at up to 900 K, then led to a deeper site in two, by 0.12 and 0.18 eV (9 and 15% of the long-range barrier), or in all six, by up to 0.5, if changes that span the cell count. None of those cells was of lowered density. Some of a site's depth in a hybrid may be a gain of the film's that r²SCAN lacks. The remaining tests were of defects at single sites in such films. Forms in five compositions were relaxed again in cells eight times as large, in r²SCAN at the lower cutoff and with no new search. Some bare vacancies then gave their electrons to the band, and fell by 0.4 to 1.5 eV (30% of r²SCAN's gap or more), so the small cell can hold forms that a film wouldn't. They were all three neutral ones whose filled level lay within 0.3 eV of the conduction edge, three of 13 from there to 0.7, and seven of nine at +1 within 0.6, but none of 13 deeper forms. With electrons kept at the defect, 39 levels moved by 0.05 eV (root mean square; 4% of that gap), and 81 formation energies by 0.06, but 20 others, in which more than five atoms move over 0.5 Å, by 0.18 (15%). At the same structures, 16 r²SCAN levels differed in VASP by 0.04 eV, and 40 formation energies by 0.07 (root mean squares; 3 and 5% of the gap). From each method's conduction edge, 29 levels lay on average 0.57 eV higher in r²SCAN than in the RPA with G₀W₀'s edge, and 0.40 higher in HSE06 (19 and 14% of G₀W₀'s gap). DD-PBE0's and HISS's differed from the RPA's by 2 and 5% of it (root mean squares), though their gaps are 17% wider. Those tests were made before the hydroxyl was searched at −1. With about twice the starts its energy stayed within 0.05 eV at 17 of 24 sites, fell at six, by up to 0.3 eV (about 25% of r²SCAN's gap), and rose at one, by 0.4. A site then also starts from the whole cell's other minima, which lowered about one in eight, by a median of 0.3 eV and up to 1.2. Others may be missed by as much. In cells eight times as large, 20 forms with two electrons trapped beside one H were relaxed again too. Five of the nine whose filled level lay over r²SCAN's conduction edge or within 0.3 eV of it gave them to the band, but none of 11 deeper ones. With their electrons kept, their levels moved by 0.05 eV (root mean square; 3% of r²SCAN's gap). With the hydroxyl, 13 r²SCAN levels differed in VASP by 0.02 eV (2% of the gap), and 11 lay on average 0.57 eV over the RPA's, HSE06's 0.36 over, DD-PBE0's 0.04 under and HISS's 0.06 over (19, 12, 1 and 2% of G₀W₀'s gap). The correction for images puts its whole charge at the H, which by a model of two point charges lowers its level by about 0.02 eV.", "diffusion": "In six cells of different compositions, r²SCAN's search went on with more starts at every O and about 70% more hops, but within its limits on which minima it pairs. That moved the barrier by at most 0.04 eV (3%), and D at 300 °C by at most 0.4 of a decade. An anneal by a learned potential, of 32 ps at up to 900 K, then led to a deeper site in two, by 0.12 and 0.18 eV (9 and 15% of the barrier, and about a decade in D), or in all six, by up to 0.5, if changes that span the cell count. In 14 cells the lowest site and the two weightiest saddles were converged again in a cell eight times as large, in r²SCAN at the lower cutoff and with no new search. The heights of 27 saddles moved by 0.12 eV (root mean square; 9% of the mean barrier), and by up to 0.3, while 1 didn't converge. None of those cells was of lowered density. Some of a site's depth in a hybrid may be a gain of the film's that r²SCAN lacks. The remaining tests were of single hops in such films. At the full cutoff and with opposite finite differences, 12 hops' r²SCAN prefactors moved by 0.08 of a decade (root mean square; 20%), but the harmonic approximation itself wasn't tested. At the same structures, 31 r²SCAN barriers differed in VASP by 0.05 eV (root mean square; 6%). Against the RPA at the same structures, 36 barriers of defects with H were on average 12% lower in r²SCAN, and 7 to 8% in HSE06 and DD-PBE0, while HISS's scattered by 12%. For 24 of bare vacancies, the root mean square difference was 5% in HSE06 and DD-PBE0, 10% in r²SCAN and 14% in HISS."}, "lab_check": {"sites": "We found no measured thermodynamic level or formation energy of this defect in an amorphous film, so those and their trends with composition are unchecked. r²SCAN and HSE06 make H a shallow donor in crystalline ZnO, In₂O₃ and β-Ga₂O₃, as H or muonium is observed to be, while DD-PBE0 and HISS put its (+1/−1) level 0.3 eV under β-Ga₂O₃'s conduction edge. In dense amorphous InGaZnO₄ each method makes the lowest H⁺ stabler than the lowest H⁻ up to the conduction edge, in all eight cells, and in HSE06 no neutral atom was stable at any of 58 sites, as measured carriers and muons imply. A hydroxyl beside two trapped electrons, which was searched after that check, is stabler than the cell's lowest H⁺ at the edge in one of them in DD-PBE0 and HISS, and in none in r²SCAN or HSE06. With no bar set, H⁻'s filled level there (at the 50 or so sites where it stood out from the valence band) was on average 27% shallower in HSE06 than a measured state that grows with H but may be OH's, and 3 to 6% deeper in HISS and DD-PBE0. Five of hydrogen's harmonic wavenumbers in crystalline ZnO and In₂O₃ were 5.3% from measured ones in r²SCAN (root mean square, with the stretches' anharmonicity taken out), which just misses our bar of 5%. HSE06's gap of amorphous InGaZnO₄ is 21% under measured ones, and DD-PBE0's and HISS's are 8 to 9% over.", "diffusion": "For H⁺ in crystalline In₂O₃, HSE06's diffusivity at 450 °C was 6 times the measured one, within our bar of 30 times, but its activation energy was 44% (0.21 eV) too high, which misses our bar of 25%. In amorphous InGaZnO₄, HSE06's diffusivity (a geometric mean of eight cells) was off from four measured ones by a factor of 12 (from the logarithms' root mean square), within the bar of 30, being about 12 times too low at 100 °C and 19 times too high at 400. Its activation energy was 54% (0.44 eV) over the slope through those four, which misses the bar of 25%, and the other methods' were 46 to 68% over. The search was widened after the first comparison, in which HSE06 had a factor of 14 and 61%. The four are from one study, by way of a later paper's figure, of films rich in H whose ratio we took to be 1:1:1, and don't lie on one line: deuterium's slope up to 200 °C is 0.89 eV, and H's from 300 °C is 1.29. In crystalline ZnO, where we set no bar as measured slopes disagree, HSE06's diffusivity at 300 °C was about 85 times two measured ones, which traps may lower. Models of films' anneals and transistors' drift that were built on like calculations have missed their tests against measurements."}, "density_g/cm³": 6.51, "cells": 8, "the level (+1/−1) between a cell's lowest forms, with H⁻ alone at −1, from the conduction edge, in eV": {"cells": 8, "mean": {"r²SCAN": 1.35, "HSE06": 1.2, "DD-PBE0": 0.87, "HISS": 0.8, "HSE06, relaxed": 1.15}, "standard_deviation": {"r²SCAN": 0.12, "HSE06": 0.13, "DD-PBE0": 0.14, "HISS": 0.16, "HSE06, relaxed": 0.14}, "least": {"r²SCAN": 1.17, "HSE06": 1.0, "DD-PBE0": 0.67, "HISS": 0.57, "HSE06, relaxed": 0.94}, "most": {"r²SCAN": 1.57, "HSE06": 1.44, "DD-PBE0": 1.12, "HISS": 1.11, "HSE06, relaxed": 1.4}}, "the level (+1/−1) between a cell's lowest forms, with the lower of H⁻ and a hydroxyl beside two trapped electrons, from the conduction edge, in eV": {"cells": 8, "mean": {"r²SCAN": 1.01, "HSE06": 0.84, "DD-PBE0": 0.52, "HISS": 0.5, "HSE06, relaxed": 0.78}, "standard_deviation": {"r²SCAN": 0.11, "HSE06": 0.13, "DD-PBE0": 0.14, "HISS": 0.14, "HSE06, relaxed": 0.12}, "least": {"r²SCAN": 0.85, "HSE06": 0.6, "DD-PBE0": 0.28, "HISS": 0.24, "HSE06, relaxed": 0.56}, "most": {"r²SCAN": 1.21, "HSE06": 1.01, "DD-PBE0": 0.7, "HISS": 0.68, "HSE06, relaxed": 0.97}, "note": "In 6 of those cells it rests on a trap that is shallow in r²SCAN, and half or more of such forms ionised in a larger cell."}, "a cell's lowest formation energy at charge +1, with the Fermi level at the conduction edge, in eV": {"cells": 8, "mean": {"r²SCAN": -1.48, "HSE06": -1.36, "DD-PBE0": -1.04, "HISS": -1.07, "HSE06, relaxed": -1.32}, "standard_deviation": {"r²SCAN": 0.17, "HSE06": 0.16, "DD-PBE0": 0.16, "HISS": 0.16, "HSE06, relaxed": 0.15}, "least": {"r²SCAN": -1.69, "HSE06": -1.58, "DD-PBE0": -1.27, "HISS": -1.34, "HSE06, relaxed": -1.54}, "most": {"r²SCAN": -1.17, "HSE06": -1.05, "DD-PBE0": -0.73, "HISS": -0.79, "HSE06, relaxed": -1.02}}, "a cell's lowest formation energy at charge −1 as H⁻, with the Fermi level at the conduction edge, in eV": {"cells": 8, "mean": {"r²SCAN": 1.22, "HSE06": 1.04, "DD-PBE0": 0.7, "HISS": 0.54, "HSE06, relaxed": 0.98}, "standard_deviation": {"r²SCAN": 0.13, "HSE06": 0.17, "DD-PBE0": 0.17, "HISS": 0.22, "HSE06, relaxed": 0.17}, "least": {"r²SCAN": 1.04, "HSE06": 0.78, "DD-PBE0": 0.45, "HISS": 0.26, "HSE06, relaxed": 0.74}, "most": {"r²SCAN": 1.44, "HSE06": 1.29, "DD-PBE0": 0.97, "HISS": 0.89, "HSE06, relaxed": 1.26}}, "the long-range barrier at charge +1, in eV": {"cells": 8, "mean": {"r²SCAN": 1.31, "HSE06": 1.31, "DD-PBE0": 1.32, "HISS": 1.38, "HSE06, relaxed": 1.31}, "standard_deviation": {"r²SCAN": 0.19, "HSE06": 0.17, "DD-PBE0": 0.17, "HISS": 0.16, "HSE06, relaxed": 0.16}, "least": {"r²SCAN": 1.04, "HSE06": 1.06, "DD-PBE0": 1.07, "HISS": 1.18, "HSE06, relaxed": 1.06}, "most": {"r²SCAN": 1.67, "HSE06": 1.64, "DD-PBE0": 1.65, "HISS": 1.59, "HSE06, relaxed": 1.6}}, "D's activation energy from 100 to 400 °C, in eV": {"cells": 8, "mean": {"r²SCAN": 1.23, "HSE06": 1.21, "DD-PBE0": 1.22, "HISS": 1.31, "HSE06, relaxed": 1.21}, "standard_deviation": {"r²SCAN": 0.22, "HSE06": 0.2, "DD-PBE0": 0.2, "HISS": 0.18, "HSE06, relaxed": 0.19}, "least": {"r²SCAN": 1.01, "HSE06": 0.93, "DD-PBE0": 0.94, "HISS": 1.08, "HSE06, relaxed": 0.93}, "most": {"r²SCAN": 1.62, "HSE06": 1.56, "DD-PBE0": 1.56, "HISS": 1.59, "HSE06, relaxed": 1.56}}, "the formation energy at charge +1 at the top of the lowest way of hops across a cell, with the Fermi level at the conduction edge, in eV": {"cells": 8, "mean": {"r²SCAN": -0.18, "HSE06": -0.05, "DD-PBE0": 0.27, "HISS": 0.32, "HSE06, relaxed": -0.01}, "standard_deviation": {"r²SCAN": 0.1, "HSE06": 0.1, "DD-PBE0": 0.1, "HISS": 0.1, "HSE06, relaxed": 0.09}, "least": {"r²SCAN": -0.27, "HSE06": -0.14, "DD-PBE0": 0.18, "HISS": 0.19, "HSE06, relaxed": -0.11}, "most": {"r²SCAN": 0.04, "HSE06": 0.17, "DD-PBE0": 0.49, "HISS": 0.47, "HSE06, relaxed": 0.16}}, "log10 of D, in cm²/s, at 100 °C": {"cells": 8, "mean": {"r²SCAN": -18.2, "HSE06": -18.0, "DD-PBE0": -18.0, "HISS": -19.0, "HSE06, relaxed": -17.8}, "standard_deviation": {"r²SCAN": 2.7, "HSE06": 2.4, "DD-PBE0": 2.4, "HISS": 2.3, "HSE06, relaxed": 2.3}}, "log10 of D, in cm²/s, at 200 °C": {"cells": 8, "mean": {"r²SCAN": -14.7, "HSE06": -14.5, "DD-PBE0": -14.6, "HISS": -15.2, "HSE06, relaxed": -14.4}, "standard_deviation": {"r²SCAN": 2.1, "HSE06": 1.9, "DD-PBE0": 1.9, "HISS": 1.8, "HSE06, relaxed": 1.8}}, "log10 of D, in cm²/s, at 300 °C": {"cells": 8, "mean": {"r²SCAN": -12.4, "HSE06": -12.2, "DD-PBE0": -12.3, "HISS": -12.8, "HSE06, relaxed": -12.2}, "standard_deviation": {"r²SCAN": 1.7, "HSE06": 1.5, "DD-PBE0": 1.5, "HISS": 1.5, "HSE06, relaxed": 1.5}}, "log10 of D, in cm²/s, at 400 °C": {"cells": 8, "mean": {"r²SCAN": -10.8, "HSE06": -10.7, "DD-PBE0": -10.7, "HISS": -11.1, "HSE06, relaxed": -10.6}, "standard_deviation": {"r²SCAN": 1.4, "HSE06": 1.3, "DD-PBE0": 1.2, "HISS": 1.2, "HSE06, relaxed": 1.2}}, "log10 of D at the edge, in cm²/s, at 100 °C": {"cells": 8, "mean": {"r²SCAN": -18.2, "HSE06": -18.0, "DD-PBE0": -18.0, "HISS": -19.0, "HSE06, relaxed": -17.8}, "standard_deviation": {"r²SCAN": 2.7, "HSE06": 2.4, "DD-PBE0": 2.4, "HISS": 2.3, "HSE06, relaxed": 2.3}}, "log10 of D at the edge, in cm²/s, at 200 °C": {"cells": 8, "mean": {"r²SCAN": -14.7, "HSE06": -14.5, "DD-PBE0": -14.6, "HISS": -15.2, "HSE06, relaxed": -14.4}, "standard_deviation": {"r²SCAN": 2.1, "HSE06": 1.9, "DD-PBE0": 1.9, "HISS": 1.8, "HSE06, relaxed": 1.8}}, "log10 of D at the edge, in cm²/s, at 300 °C": {"cells": 8, "mean": {"r²SCAN": -12.4, "HSE06": -12.2, "DD-PBE0": -12.3, "HISS": -12.8, "HSE06, relaxed": -12.2}, "standard_deviation": {"r²SCAN": 1.7, "HSE06": 1.5, "DD-PBE0": 1.5, "HISS": 1.5, "HSE06, relaxed": 1.5}}, "log10 of D at the edge, in cm²/s, at 400 °C": {"cells": 8, "mean": {"r²SCAN": -10.8, "HSE06": -10.7, "DD-PBE0": -10.7, "HISS": -11.1, "HSE06, relaxed": -10.6}, "standard_deviation": {"r²SCAN": 1.4, "HSE06": 1.3, "DD-PBE0": 1.2, "HISS": 1.2, "HSE06, relaxed": 1.2}}, "r²SCAN's_energy_at_charge_+1,_over_its_cell's_mean,_by_the_metals_about_the_O_eV": {"In3": "-0.29, with a standard deviation of 0.26 over 128 sites", "In2Ga": "-0.16, with a standard deviation of 0.30 over 183 sites", "InGa2": "-0.04, with a standard deviation of 0.37 over 64 sites", "In4": "0.08, with a standard deviation of 0.36 over 217 sites", "In3Ga": "0.20, with a standard deviation of 0.39 over 202 sites", "In2Ga2": "0.25, with a standard deviation of 0.41 over 43 sites"}}